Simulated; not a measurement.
{"formula": "Au3In2Ga", "space_group": "Cmcm", "property": "optical response and colour of a metal", "method": {"name": "r²SCAN", "program": "dft", "known_error": "In our tests on 21 metals, its reflectance near 633 nm missed the measured one by 4 percentage points in the median, but by 19 to 28 in copper, TiN and AuAl₂, and in an earlier test by 38 in VN."}, "notes": ["The spectrum is that of independent particles, without local fields or spin–orbit coupling. The free electrons' damping isn't calculated, but taken as 0.1 eV. The transitions between bands are smeared by 0.1 eV, and their lifetimes, which would smooth peaks and dips, are left out.", "A reflectance is a flat surface's at normal incidence, and the colour is that of its mirror reflection in daylight. They and ε are means over polarisations. The film is free-standing and has that mean ε, and the sunlight is AM1.5G. The sphere is far smaller than the wavelength, and a value for a range is a mean over photon energy.", "r²SCAN puts the filled d bands of Au too high, so any transitions from them begin too low, in a true metal by some tenths of an eV.", "The lowest plasmon is taken as the first energy at which ε₁ rises through zero with an ε₂ under 2, or under 5 if that zero is sharp. The strongest peak of energy loss can lie far higher. Over 8 eV ε₁ often grazes zero, so the plasmon can be many eV wide, and another zero could have counted. Its energy hasn't been tested against measurement."], "values": {"unscreened_plasma_energy_of_free_electrons_eV": 6.88, "least_unscreened_plasma_energy_over_polarisations_eV": 6.52, "polarisation_of_plasmon_and_onset": "none, as they are those of the mean ε", "lowest_plasmon_eV": 9.68, "interband_onset_eV": null, "reflectance_percent": {"450 nm": 77, "550 nm": 76, "633 nm": 75, "650 nm": 75}, "permittivity_at_633_nm": {"ε1": -21, "ε2": 24}, "interband_ε2": {"0.5 eV": 78, "0.75 eV": 55, "1 eV": 37, "1.25 eV": 30, "1.5 eV": 29, "2 eV": 22, "3 eV": 7.4, "5 eV": 3.7}, "plasmonic_quality_−ε1/ε2_at_633_nm": 0.87, "colour_CIELAB": {"L*": 90, "a*": -1, "b*": -1, "C*": 1}, "sunlight_absorbed_by_an_opaque_piece_percent": 22, "daylight_through_a_10_nm_film_percent": 17, "width_of_hyperbolic_range_eV": 0.0, "absorption_of_a_small_sphere_in_water_um2_per_um3": {"400 to 700 nm": 10, "700 to 1350 nm": 3.1}, "mean_interband_ε2_from_800_to_2500_nm": 42}, "structure": {"cell": {"a": 11.803, "b": 7.364, "c": 5.75}, "sites": [["Au", "4a", 0, 0, 0], ["Au", "8e", 0.3578, 0, 0], ["In", "8g", 0.1778, 0.1712, 0.25], ["Ga", "4c", 0, 0.6999, 0.25]], "relaxed_in": "r²SCAN", "starting_structure": "a calculated one from the Alexandria database"}, "ground_state": {"method": "r²SCAN", "program": "dft", "energy_above_hull_meV_per_atom": 9, "magnetic_order": "none"}, "notes_on_the_results": {"notes": ["The free electrons' plasma energy is 6.88 eV (6.5 along a, 7.1 along b and 7.0 along c). With the transitions between bands, the lowest plasmon lies at 9.68 eV, where the mean ε₁ rises through zero and ε₂, with the free electrons' part, is 1.7.", "The mean ε₂ of the transitions between bands is already over 1 at 0.3 eV, the lowest energy that is looked at, so no onset is given. A clear window, in which it stays under 1 just above the plasmon, is looked for only where the plasmon lies under 5 eV.", "At 633 nm, by axis, ε is −23 + 22i along a, −26 + 21i along b and −13 + 29i along c. Depending on the polarisation, it reflects 78% along a, 80% along b and 69% along c, a contrast of 12 points by the unrounded values.", "The absorption of a small sphere of it in water has no strong, clear peak between 0.5 and 5 eV, but rises to 120 μm² per μm³ by 5 eV. The sphere's plasmon needs ε₁ near −3.5 and a small ε₂."]}, "run_times": {"this_property": ["r²SCAN single point with independent-particle optics (12 atoms, 240 k-points, 120-point k-mesh for the optics, 170 bands, k·p interpolation between the k-points): 2.4 min on 4 vCPUs (AMD EPYC)."]}}